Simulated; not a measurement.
{"formula": "CoIrSe6", "space_group": "P-1", "property": "Mössbauer parameters", "of": {"nucleus": "193Ir"}, "method": {"name": "r²SCAN", "program": "dft", "known_error": "These runs use's own PAW data, which differ from the ground state's."}, "notes": ["Spin–orbit coupling is left out, which can move the gradients at and beside Ir. In our tests it moved some heavy elements' by next to nothing, and Bi's in Bi₂Se₃ by over half."], "caution": "The crystal's structure or ground state is in some doubt; see the notes after the results.", "structure": {"cell": {"a": 5.864, "b": 5.943, "c": 6.051, "alpha": 118.65, "beta": 115.04, "gamma": 93.7}, "sites": [["Co", "1a", 0, 0, 0], ["Ir", "1e", 0.5, 0.5, 0], ["Se", "2i", 0.1842, 0.7053, 0.133], ["Se", "2i", 0.2933, 0.4136, 0.4949], ["Se", "2i", 0.2952, 0.0343, 0.8425]], "relaxed_in": "r²SCAN", "starting_structure": "a calculated one from the Alexandria database"}, "values": {"sites": {"Ir": {"isomer_shift_mm_per_s": -0.74, "quadrupole_splitting_mm_per_s": 1.42, "Vzz_1e21_V_per_m2": 8.5, "asymmetry": 0.72, "Vzz_axis": "towards a neighbouring Se"}}}, "ground_state": {"method": "r²SCAN", "program": "dft", "energy_above_hull_meV_per_atom": 82, "magnetic_order": "none"}, "notes_on_the_results": {"notes": ["The parameters are for atoms at rest. Velocities are for the γ ray of 73 keV. The splitting has the sign of eQVzz, for the ground level's tabulated quadrupole moment Q of +751 mb (Stone, IAEA, INDC(NDS)-0833, 2021).", "By Löwdin's projections in the DFT code, Ir's d orbitals hold 7.91 electrons, and dxy + dx²−y² − (dxz + dyz)/2 − dz² is −0.01, with z along the axis of Vzz. These counts move charge from anions to cations, so they compare only between sites with like neighbours, and to about 0.03 electron. A positive imbalance makes Vzz more positive, but uneven p orbitals, which aren't counted, often outweigh it.", "The isomer shift is against Ir metal, from the density at the nucleus by a straight line that is fitted to the measured shifts of 7 sites. So few sites make the known error itself unsure, and five of them are complex ions, which we calculated in salts of our own choice.", "The remaining notes are on the crystal's structure and ground state.", "The ground state's bands, in r²SCAN, touch or overlap only slightly, and that functional can close a real gap."]}, "run_times": {"this_property": ["r²SCAN single point with electric field gradients (8 atoms, 2,548 k-points): 2.1 min on 16 vCPUs (Intel Xeon).", "r²SCAN single point with electric field gradients on a coarser k-mesh as a check (8 atoms, 1,210 k-points): 1.8 min on 16 vCPUs (Intel Xeon).", "r²SCAN single point (8 atoms, 576 k-points): 27 s on 16 vCPUs (AMD EPYC).", "Together these used 70 vCPU-minutes."]}}